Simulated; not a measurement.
{"formula": "BaSr2S3", "space_group": "P-3m1", "property": "lattice thermal conductivity", "of": {"temperature_K": 600}, "method": {"name": "the phonons' Boltzmann equation with three-phonon, four-phonon and isotope scattering, and wave-like tunnelling between branches, on forces from r²SCAN+rVV10", "program": "The DFT code, phono3py 4.13 and FourPhonon 1.3, with our own scripts for the force constants", "known_error": "In our test of r²SCAN near 300 K on 44 crystals that are bonded in three dimensions, it lay typically 13% above single crystals' measured values and 50% above polycrystals', and one in ten was off by a factor of 2."}, "notes": ["Ba and Sr are ordered here on sites with like surroundings, over which a real sample may mix them at random. The conductivity is the ordered model's. Scattering by disorder is left out, so the disordered alloy's may be several times lower, above all where it mixes unlike masses.", "The conductivity is a mean over directions, for the perfect lattice as it is at 0 K, whether or not that survives to this temperature.", "The force constants were fitted to the forces in 124 randomly displaced supercells, with Born charges found by perturbation theory with r²SCAN.", "The strongest bonds set the cubic forces' share, which says little of a loosely held atom.", "The carriers' medians are weighted by the heat that each mode carries, and that of the free path needn't be the product of the other two. These medians follow whichever modes still carry the heat, so more scattering can raise them.", "Branches are counted from the lowest at each wavevector.", "The phonons' mesh has 2,023 wavevectors, and a listed mode's share of the heat is that of all its equivalent wavevectors together. The modes nearest Γ also stand for the longer waves that the mesh misses, so their shares, and those of the lowest frequencies, depend on the mesh.", "Tunnelling between branches is in the conductivity, and is left out of the shares of the heat and of the medians.", "An element's sites are numbered in the order in which the structure lists them.", "Wavevectors q are in the reciprocal axes of the conventional cell.", "The remaining notes are on the crystal's structure and ground state.", "The gap in r²SCAN+rVV10 is typically 20 to 30% too narrow, by our tests."], "structure": {"cell": {"a": 4.338, "c": 10.658}, "sites": [["Ba", "1a", 0, 0, 0], ["Sr", "2d", "1/3", "2/3", 0.3396], ["S", "1b", 0, 0, 0.5], ["S", "2d", "1/3", "2/3", 0.8206]], "relaxed_in": "r²SCAN+rVV10", "starting_structure": "a calculated one from the Open Quantum Materials Database"}, "values": {"conductivity_W_per_m_K": 2.8, "conductivity_by_axis_W_per_m_K": {"a": 2.8, "b": 2.8, "c": 2.8}, "isotopically_pure_conductivity_W_per_m_K": 2.8, "conductivity_in_100_nm_grains_W_per_m_K": 2.0, "conductivity_by_axis_within_one_100_nm_grain_W_per_m_K": {"a": 2.1, "b": 2.1, "c": 1.8}, "frequency_below_which_heat_is_carried_in_100_nm_grains_cm-1": {"50%": 67, "90%": 139}, "percent_of_heat_by_the_lowest_three_branches_in_100_nm_grains": 63, "lattice_thermal_diffusivity_mm2_per_s": 2.0, "isochoric_heat_capacity_MJ_per_m3_K": 1.41, "heat_carriers": {"median_free_path_nm": 21, "median_speed_km_per_s": 2.4, "median_lifetime_ps": 8.8, "percent_of_heat_capacity_that_carries_half_the_heat": 1.4}, "frequency_below_which_heat_is_carried_cm-1": {"50%": 50, "90%": 122}, "percent_of_heat_by_frequency_cm-1": {"0 to 20": 14, "20 to 40": 26, "40 to 60": 18, "60 to 80": 16, "80 to 100": 9, "100 to 120": 7, "120 to 140": 4, "140 to 160": 3, "over 160": 4}, "percent_of_heat_by_branch": {"1": 31, "2": 21, "3": 21, "4": 5, "5": 4, "6": 3, "7 to 18": 15}, "modes_that_carry_the_most_heat": [{"branch": 2, "at": "q = (1/17, 0, 1/7)", "equivalent_wavevectors": 6, "frequency_cm-1": 17, "speed_km_per_s": 2.4, "lifetime_ps": 170, "percent_of_heat": 4.1}, {"branch": 1, "at": "q = (1/17, 0, 1/7)", "equivalent_wavevectors": 6, "frequency_cm-1": 17, "speed_km_per_s": 2.4, "lifetime_ps": 140, "percent_of_heat": 3.5}, {"branch": 3, "at": "q = (0, 0, 1/7)", "equivalent_wavevectors": 2, "frequency_cm-1": 21, "speed_km_per_s": 4.6, "lifetime_ps": 88, "percent_of_heat": 2.8}, {"branch": 3, "at": "q = (1/17, 0, 0)", "equivalent_wavevectors": 6, "frequency_cm-1": 25, "speed_km_per_s": 5.0, "lifetime_ps": 23, "percent_of_heat": 2.8}, {"branch": 1, "at": "q = (1/17, 1/17, 0)", "equivalent_wavevectors": 6, "frequency_cm-1": 22, "speed_km_per_s": 2.4, "lifetime_ps": 120, "percent_of_heat": 2.6}, {"branch": 3, "at": "q = (0, 1/17, 1/7)", "equivalent_wavevectors": 6, "frequency_cm-1": 33, "speed_km_per_s": 4.7, "lifetime_ps": 23, "percent_of_heat": 2.1}, {"branch": 2, "at": "q = (1/17, 0, 0)", "equivalent_wavevectors": 6, "frequency_cm-1": 16, "speed_km_per_s": 3.4, "lifetime_ps": 34, "percent_of_heat": 1.9}, {"branch": 1, "at": "q = (0, 1/17, 1/7)", "equivalent_wavevectors": 6, "frequency_cm-1": 18, "speed_km_per_s": 3.0, "lifetime_ps": 48, "percent_of_heat": 1.7}], "heat_capacity_weighted_anharmonic_linewidth_percent_of_frequency": 3.3, "that_linewidth_without_four_phonon_scattering_percent": 2.1, "cubic_forces_at_classical_thermal_displacements_percent_of_harmonic": 26, "four_phonon_percent_of_heat_carrying_phonons_scattering": 12, "tunnelling_percent_of_conductivity": 5}, "ground_state": {"method": "r²SCAN+rVV10", "program": "dft", "energy_above_hull_meV_per_atom": 12, "magnetic_order": "none"}, "notes_on_the_results": {"notes": ["The conductivity would be 15% higher without four-phonon scattering, and unchanged in the relaxation-time approximation.", "Our own correction for the longest sound waves, which phono3py's mesh samples poorly, gives 9% of the conductivity.", "The grains' walls are taken to scatter every phonon. The conductivity in grains includes 0.13 W/(m K) of tunnelling, which was calculated again with the walls' scattering added to the modes' widths. The values by axis within one grain include tunnelling.", "Tunnelling isn't calculated again for the mean values without four-phonon scattering and with one isotope of each element, but is held at 0.13 W/(m K).", "By the fitted force constants, the lowest optical mode at Γ is 77 cm⁻¹, moving the atoms mostly perpendicular to c, with 59% of its kinetic energy on Ba and 34% on Sr; and the lowest mode of the waves that double the cell, at A, is 45 cm⁻¹, moving the atoms mostly perpendicular to c, with 70% of its kinetic energy on Ba, 15% on Sr and 15% on S (15% on S2). A mode can be low because its atoms are heavy, so these shares needn't show which atom is held most loosely.", "A separate calculation of its harmonic spectrum, by frozen waves, found no imaginary mode at its own wavevectors."]}, "run_times": {"this_property": ["Drawing of randomly displaced supercells: 1 s on 4 vCPUs (AMD EPYC).", "r²SCAN+rVV10 single point, 94 runs: from 6 s (30 atoms, 8 k-points) to 21 s (30 atoms, 36 k-points) on 16 vCPUs, summing to 14 min.", "r²SCAN+rVV10 single point, 34 runs: from 12 s (18 atoms, 16 k-points) to 19 s (24 atoms, 2×2×2 k-mesh) on 4 vCPUs, summing to 8.7 min.", "r²SCAN DFPT permittivity and Born charges with their ground state (6 atoms, 72 k-points, further k-points of its own for the field's response): 20 s on 4 vCPUs (AMD EPYC).", "phono3py and FourPhonon, phonon Boltzmann transport with three-phonon scattering and randomly sampled four-phonon processes, after a fit of force constants to given forces (6 atoms, 2,023 three-phonon q-points): 2.5 min on 16 vCPUs (AMD EPYC).", "Together these used 5.1 vCPU-hours."]}}